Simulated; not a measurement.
{"series": "β-Hydride elimination from tBu in Si(tBu)Z3, in the gas", "what_changes": "the ligand Z, which stays", "about": "These values are gathered from the members' own records, and the series may have further members that aren't given here. A pair of members is compared in the methods that have both. The methods disagree on it if two put it in opposite orders, each by more than any stated margin, and it's otherwise too close to tell if one is within that margin. Signs are counted likewise. A percentage is null where the mean size is within the margin. Agreement between methods doesn't show that they're right.", "quantities": [{"quantity": "the reaction's enthalpy at 298 K, in kJ/mol", "methods_and_checks": ["Single points, in Gaussian bases, on PBE0-D3(BJ) structures, with shared vibrational and spin–orbit terms. CCSD(T) is in a triple-zeta basis, with MP2's correction to quadruple zeta. A member may never have been made. The check that follows covers only the members that are marked as within it. On 16 measured enthalpies of reductive elimination (of H2, CH4, SiH4 or a halogen, mostly from groups 13 and 14), ωB97M-V is off by a mean of 11 kJ/mol (3.7%), and passes the marks that were set beforehand."], "members": [{"member": "SiH3(tBu) (Z = H)", "ωB97M-V": 99.8, "PBE0-D3(BJ)": 107.8, "r²SCAN-D4": 98.7, "ωB97M(2)": 100.5, "CCSD(T)": 96.6}, {"member": "SiMe3(tBu) (Z = Me)", "ωB97M-V": 105.6, "PBE0-D3(BJ)": 111.3, "r²SCAN-D4": 101.7, "ωB97M(2)": 105.2, "CCSD(T)": 102.8}, {"member": "Si(tBu)4 (Z = tBu, tert-butyl)", "ωB97M-V": 55.1, "PBE0-D3(BJ)": 57.1, "r²SCAN-D4": 46.2, "ωB97M(2)": 54.1}, {"member": "Si(tBu)F3 (Z = F)", "ωB97M-V": 120.0, "PBE0-D3(BJ)": 126.8, "r²SCAN-D4": 120.2, "ωB97M(2)": 118.4, "CCSD(T)": 113.2}, {"member": "Si(tBu)Cl3 (Z = Cl)", "ωB97M-V": 129.8, "PBE0-D3(BJ)": 136.4, "r²SCAN-D4": 126.3, "ωB97M(2)": 130.8, "CCSD(T)": 125.1}, {"member": "Si(tBu)(NMe2)3 (Z = NMe2, dimethylamido)", "ωB97M-V": 93.7, "PBE0-D3(BJ)": 96.4, "r²SCAN-D4": 87.0, "ωB97M(2)": 91.5, "CCSD(T)": 89.7}, {"member": "Si(tBu)(OMe)3 (Z = OMe, methoxo)", "ωB97M-V": 113.5, "PBE0-D3(BJ)": 118.6, "r²SCAN-D4": 110.5, "ωB97M(2)": 111.7, "CCSD(T)": 108.6}], "agreement": {"margin": 4.0, "all methods": {"on_each_member's_sign": {"agree": 7, "disagree": 0}, "on_each_pair's_order": {"agree": 20, "disagree": 0, "too_close_to_tell": 1}}, "PBE0-D3(BJ) against ωB97M-V": {"on_each_member's_sign": {"agree": 7, "disagree": 0}, "on_each_pair's_order": {"agree": 20, "disagree": 0, "too_close_to_tell": 1}, "mean_difference": 5.27, "mean_absolute_difference_as_percent_of_the_mean_size": 5.1, "mean_absolute_difference_in_changes_between_members_as_percent_of_their_mean_size": 9.5}, "r²SCAN-D4 against ωB97M-V": {"on_each_member's_sign": {"agree": 7, "disagree": 0}, "on_each_pair's_order": {"agree": 20, "disagree": 0, "too_close_to_tell": 1}, "mean_difference": -3.84, "mean_absolute_difference_as_percent_of_the_mean_size": 3.8, "mean_absolute_difference_in_changes_between_members_as_percent_of_their_mean_size": 13.6}, "ωB97M(2) against ωB97M-V": {"on_each_member's_sign": {"agree": 7, "disagree": 0}, "on_each_pair's_order": {"agree": 21, "disagree": 0}, "mean_difference": -0.757, "mean_absolute_difference_as_percent_of_the_mean_size": 1.2, "mean_absolute_difference_in_changes_between_members_as_percent_of_their_mean_size": 5.4}, "CCSD(T) against ωB97M-V": {"on_each_member's_sign": {"agree": 6, "disagree": 0}, "on_each_pair's_order": {"agree": 15, "disagree": 0}, "mean_difference": -4.4, "mean_absolute_difference_as_percent_of_the_mean_size": 4.0, "mean_absolute_difference_in_changes_between_members_as_percent_of_their_mean_size": 10.4}}}, {"quantity": "the saddle point's enthalpy over the separate reactants at 298 K, in kJ/mol", "methods_and_checks": ["Single points, in Gaussian bases, on PBE0-D3(BJ) structures, with shared vibrational and spin–orbit terms. CCSD(T) is in a triple-zeta basis, with MP2's correction to quadruple zeta. A member may never have been made. The check that follows covers only the members that are marked as within it. A check on 9 measured activation energies (of β-hydride elimination from alkyls of B, Al and Ga, and of the decay of SiH4, Si2H6 and GeH4) missed its marks, as only 5 gave a saddle in PBE0. With ωB97M-V added for such saddles, 9 of the same cases give one, and ωB97M-V is off by a mean of 10 kJ/mol (6.3%), and most on Si2H6, whose saddle lies under its products. Its changes between like molecules are 83% off, and too few are clear for a verdict."], "members": [{"member": "SiH3(tBu) (Z = H)", "PBE0-D3(BJ)": 344.7, "r²SCAN-D4": 338.8, "ωB97M(2)": 367.3, "CCSD(T)": 364.5}, {"member": "SiMe3(tBu) (Z = Me)", "ωB97M-V": 378.3, "PBE0-D3(BJ)": 365.4, "r²SCAN-D4": 356.7, "ωB97M(2)": 384.1, "CCSD(T)": 380.7}, {"member": "Si(tBu)4 (Z = tBu, tert-butyl)", "ωB97M-V": 384.5, "PBE0-D3(BJ)": 367.3, "r²SCAN-D4": 358.3, "ωB97M(2)": 388.4}, {"member": "Si(tBu)F3 (Z = F)", "ωB97M-V": 342.8, "PBE0-D3(BJ)": 332.3, "r²SCAN-D4": 322.6, "ωB97M(2)": 351.7, "CCSD(T)": 354.2}, {"member": "Si(tBu)Cl3 (Z = Cl)", "ωB97M-V": 339.1, "PBE0-D3(BJ)": 325.9, "r²SCAN-D4": 319.0, "ωB97M(2)": 346.9, "CCSD(T)": 345.3}, {"member": "Si(tBu)(NMe2)3 (Z = NMe2, dimethylamido)", "ωB97M-V": 359.0, "PBE0-D3(BJ)": 345.7, "r²SCAN-D4": 334.9, "ωB97M(2)": 361.6, "CCSD(T)": 360.0}, {"member": "Si(tBu)(OMe)3 (Z = OMe, methoxo)", "ωB97M-V": 340.5, "PBE0-D3(BJ)": 328.3, "r²SCAN-D4": 318.3, "ωB97M(2)": 345.4, "CCSD(T)": 345.4}]}]}